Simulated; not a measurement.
{"formula": "EuAu2Si2", "space_group": "I4/mmm", "property": "electric field gradients and quadrupole couplings", "method": {"name": "r²SCAN", "program": "dft", "known_error": "These runs use the DFT code's usual PAW data, as the ground state did."}, "notes": ["The gradients are for atoms at rest. Vzz is the tensor's principal value of largest size. A coupling is the size of eQVzz/h, for the isotope's tabulated quadrupole moment Q (Stone, IAEA, INDC(NDS)-0833, 2021).", "Spin–orbit coupling is left out, which can move the gradients at and beside Eu and Au. In our tests it moved some heavy elements' by next to nothing, and Bi's in Bi₂Se₃ by over half.", "We haven't compared a gradient at Eu with measurement, so the known error doesn't cover it.", "The gradients are those of the magnetic state, whose order, uneven filling of the orbitals or slight distortion can give a site a gradient or an asymmetry that the structure's symmetry forbids. Where it makes a site's atoms differ, the largest is given. An NQR line leaves out the hyperfine field of that order, which would split it.", "The remaining notes are on the crystal's structure and ground state.", "r²SCAN puts Eu's filled 4f levels too high, which narrows the gap of a compound of divalent Eu or closes it, and its volume can be 5% too small.", "r²SCAN can choose the wrong magnetic order in a metal."], "caution": "Some of these results are doubtful; see the notes after them.", "structure": {"cell": {"a": 4.353, "c": 10.139}, "sites": [["Eu", "2a", 0, 0, 0], ["Au", "4d", 0, 0.5, 0.25], ["Si", "4e", 0, 0, 0.385]], "relaxed_in": "r²SCAN", "starting_structure": "a measured one from the Crystallography Open Database"}, "values": {"sites": {"Eu": {"Vzz_1e21_V_per_m2": 0.44, "asymmetry": 0.27, "isotope": "151Eu", "quadrupole_coupling_size_MHz": 9.58, "highest_NQR_line_MHz": 2.84}, "Au": {"Vzz_1e21_V_per_m2": -8.68, "asymmetry": 0.01, "Vzz_axis": "along c", "isotope": "197Au", "quadrupole_coupling_size_MHz": 115, "highest_NQR_line_MHz": 57.4}, "Si": {"Vzz_1e21_V_per_m2": 0.1, "asymmetry": 0.23}}}, "ground_state": {"method": "r²SCAN", "program": "dft", "energy_above_hull_meV_per_atom": 0, "magnetic_order": "antiferromagnetic"}, "notes_on_the_results": {"notes": ["By Löwdin's projections in the DFT code, Au's d orbitals hold 9.58 electrons, and dxy + dx²−y² − (dxz + dyz)/2 − dz² is +0.03, with z along the axis of Vzz. These counts move charge from anions to cations, so they compare only between sites with like neighbours, and to about 0.03 electron. A positive imbalance makes Vzz more positive, but uneven p orbitals, which aren't counted, often outweigh it.", "The gradient at Au is less sure than the known error says. Those of linear gold(I) were 11 to 38% too small, and those of square-planar gold(III) up to 1.9 mm/s off, most of all where the measured one is near zero.", "At Eu and Si, a coarser mesh of k-points may change the gradient by up to a quarter, or by 0.04 × 10²¹ V/m² where it is small.", "The remaining notes are on the crystal's structure and ground state.", "Spin–orbit coupling takes the ground state's density of states at the Fermi level from 0.47 to 0.58 per eV per atom."]}, "run_times": {"this_property": ["r²SCAN single point with electric field gradients (10 atoms, 2,304 k-points, spin-polarised): 3.1 min on 16 vCPUs (Intel Xeon).", "r²SCAN single point with electric field gradients on a coarser k-mesh as a check (10 atoms, 1,080 k-points, spin-polarised): 1.7 min on 16 vCPUs (Intel Xeon).", "r²SCAN single point (10 atoms, 512 k-points, spin-polarised): 1.9 min on 16 vCPUs (Intel Xeon).", "Together these used 1.8 vCPU-hours."]}}